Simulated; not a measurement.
{"formula": "CeB2O4Cl", "space_group": "P-1", "property": "Bader charges", "method": {"name": "r²SCAN+U (U = 1 eV on Ce), with Bader's analysis of the density", "program": "our DFT code", "known_error": "In our tests on over 100 crystals, our DFT code's and VASP's mean charges of an element differed by 0.01 e in the median, and by about 0.3 e at most, in perchlorates, where our DFT code's match a calculation with all the electrons."}, "notes": ["Sites are numbered by element in the order of the structure's list, and are given only where an element's atoms differ by 0.05 e or more.", "A Bader charge is not an oxidation state: in a salt it's usually smaller, and in an alloy it also counts how the atoms share the space.", "Our own script averages the atoms' charges, and gives any maximum of the density on a bond between two like atoms of a non-metal or metalloid to those atoms.", "The remaining notes are on the crystal's structure and ground state.", "In our tests on UO₂, CeO₂ and CeF₃, the gap in r²SCAN+U was about 1 to 3 eV too narrow (against the measured gaps in Chen and Kaltsoyannis, J. Phys. Chem. C 126, 11426, 2022; Lukens et al., Chemical Science, 2023; and Itoh et al., Journal of Luminescence, 2009).", "r²SCAN+U can choose the wrong magnetic order, or give one to a crystal that really has none."], "caution": "The crystal's structure or ground state is in some doubt; see the notes after the results.", "structure": {"cell": {"a": 4.221, "b": 6.601, "c": 8.135, "alpha": 82.23, "beta": 89.12, "gamma": 72.21}, "sites": [["Ce", "2i", 0.2067, 0.0366, 0.2205], ["B", "2i", 0.1691, 0.348, 0.8529], ["B", "2i", 0.4336, 0.4396, 0.1932], ["O", "2i", 0.0956, 0.466, 0.1766], ["O", "2i", 0.1621, 0.1528, 0.9211], ["O", "2i", 0.3689, 0.7615, 0.792], ["O", "2i", 0.4815, 0.3722, 0.8185], ["Cl", "2i", 0.1471, 0.2013, 0.5436]], "relaxed_in": "r²SCAN+U (U = 1 eV on Ce)", "starting_structure": "a measured one from the Crystallography Open Database"}, "values": {"mean_charges_e": {"Ce": 2.26, "B": 2.43, "O": -1.59, "Cl": -0.75}, "charges_of_unlike_sites_e": {"O1": -1.64, "O2": -1.55, "O3": -1.53, "O4": -1.64}, "mean_basin_volumes_Å3": {"Ce": 17.7, "B": 1.5, "O": 14.1, "Cl": 29.0}}, "ground_state": {"method": "r²SCAN+U", "program": "our DFT code", "energy_above_hull_meV_per_atom": 0, "magnetic_order": "ferromagnetic", "kind_of_order_is_decided_in_this_method": false}, "notes_on_the_results": {"notes": ["The remaining notes are on the crystal's structure and ground state.", "The magnetic order is undecided, since the lowest states are too close to rank with confidence.", "The gap depends on the order: in r²SCAN+U and on the same k-points, another state, with opposed spins and no net moment, has a gap that is 0.06 eV wider."]}, "run_times": {"this_property": ["Our DFT code, r²SCAN+U single point with Bader charges (16 atoms, 180 k-points, spin-polarised): 57 s on 16 vCPUs (AMD EPYC)."]}}